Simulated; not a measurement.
{"series": "Knocking atoms off a rearranged form of fluorinated rutile TiO₂(110), with terminal F and bridging F, along the normal", "what_changes": "the kicked atoms", "about": "These values are gathered from the members' own records, and the series may have further members that aren't given here. A pair of members is compared in the methods that have both. The methods disagree on it if two put it in opposite orders, each by more than any stated margin, and it's otherwise too close to tell if one is within that margin. Signs are counted likewise. A percentage is null where the mean size is within the margin. Agreement between methods doesn't show that they're right.", "quantities": [{"quantity": "the least kick that takes it off, in eV", "methods_and_checks": ["Molecular dynamics in r²SCAN in VASP, on few k-points, with each threshold found to within 3%. Where surfaces are compared, each has one site, chosen for its few bonds to the host, and beside a foreign atom if any is. It needn't be the easiest site. A group's atoms all get the same velocity, and the threshold for a recoil of just one of them could be quite different. A sample was searched again in other functionals. Three thresholds in r²SCAN were checked against electron-beam damage. A threshold's largest part is the energy to free an atom, which was checked by 24 elements' cohesive energies, without zero-point or spin–orbit terms. In r²SCAN those are a mean of 0.36 eV (6%) off, and the differences between elements 0.51 eV (25%), of which 94% have the right sign. The three thresholds meet the marks that were set beforehand, and those differences miss theirs, of 20%. Neither check has a surface of this sort, so it's unchecked."], "members": [{"member": "F from atom 127, with 1 bond to Ti", "note": "Its own record lists doubts.", "r²SCAN": 6.37}, {"member": "O from atom 112, with 2 bonds to Ti", "r²SCAN": 12.3}, {"member": "TiF from atom 101, with 5 bonds to F and O", "note": "TiF₃O leaves. Its own record lists doubts.", "r²SCAN": 11.0}, {"member": "TiF from atom 102, with 6 bonds to F, O and Ti", "note": "The search was stopped unfinished, for want of computing time. A kick of 19.0 eV took the Ti off, as TiF₂O. The threshold may be lower. Its own record lists doubts."}]}, {"quantity": "the frozen removal energy, in eV", "methods_and_checks": ["In VASP, on few k-points. The energy to take the kicked atoms far away with every atom frozen, theirs and the slab's, as single points on the r²SCAN structure. The slab and the free atoms are each neutral, and each the lowest that a few starting spins led to. The other methods start from r²SCAN's electronic states, and only rVV10 has long-range dispersion. Nothing relaxes, so it's more than a desorption energy. It can't be measured."], "members": [{"member": "F from atom 127, with 1 bond to Ti", "note": "Its own record lists doubts.", "r²SCAN": 5.76, "r²SCAN+rVV10": 5.81, "PBEsol": 6.09, "RPBE": 5.52, "HSE06": 5.26}, {"member": "O from atom 112, with 2 bonds to Ti", "r²SCAN": 8.84, "r²SCAN+rVV10": 8.94, "PBEsol": 9.49, "RPBE": 8.21, "HSE06": 8.25}, {"member": "TiF from atom 101, with 5 bonds to F and O", "note": "Its own record lists doubts.", "r²SCAN": 17.82, "r²SCAN+rVV10": 18.05, "PBEsol": 17.94, "RPBE": 16.17, "HSE06": 17.76}, {"member": "TiF from atom 102, with 6 bonds to F, O and Ti", "note": "Its own record lists doubts.", "r²SCAN": 18.6, "r²SCAN+rVV10": 18.97, "PBEsol": 18.77, "RPBE": 16.46, "HSE06": 18.26}], "agreement": {"margin": 0.1, "all methods": {"on_each_member's_sign": {"agree": 4, "disagree": 0}, "on_each_pair's_order": {"agree": 6, "disagree": 0}}, "r²SCAN+rVV10 against r²SCAN": {"on_each_member's_sign": {"agree": 4, "disagree": 0}, "on_each_pair's_order": {"agree": 6, "disagree": 0}, "mean_difference": 0.187, "mean_absolute_difference_as_percent_of_the_mean_size": 1.5, "mean_absolute_difference_in_changes_between_members_as_percent_of_their_mean_size": 2.3}, "PBEsol against r²SCAN": {"on_each_member's_sign": {"agree": 4, "disagree": 0}, "on_each_pair's_order": {"agree": 6, "disagree": 0}, "mean_difference": 0.317, "mean_absolute_difference_as_percent_of_the_mean_size": 2.5, "mean_absolute_difference_in_changes_between_members_as_percent_of_their_mean_size": 3.7}, "RPBE against r²SCAN": {"on_each_member's_sign": {"agree": 4, "disagree": 0}, "on_each_pair's_order": {"agree": 6, "disagree": 0}, "mean_difference": -1.16, "mean_absolute_difference_as_percent_of_the_mean_size": 9.1, "mean_absolute_difference_in_changes_between_members_as_percent_of_their_mean_size": 14.1}, "HSE06 against r²SCAN": {"on_each_member's_sign": {"agree": 4, "disagree": 0}, "on_each_pair's_order": {"agree": 6, "disagree": 0}, "mean_difference": -0.372, "mean_absolute_difference_as_percent_of_the_mean_size": 2.9, "mean_absolute_difference_in_changes_between_members_as_percent_of_their_mean_size": 3.7}}}]}